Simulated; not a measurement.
{"formula": "NaPdPS4", "space_group": "I4/mcm", "property": "Bader charges", "method": {"name": "r²SCAN, with Bader's analysis of the density", "program": "our DFT code", "known_error": "In our tests on over 100 crystals, our DFT code's and VASP's mean charges of an element differed by 0.01 e in the median, and by about 0.3 e at most, in perchlorates, where our DFT code's match a calculation with all the electrons."}, "notes": ["A Bader charge is not an oxidation state: in a salt it's usually smaller, and in an alloy it also counts how the atoms share the space.", "Our own script averages the atoms' charges, and gives any maximum of the density on a bond between two like atoms of a non-metal or metalloid to those atoms.", "The remaining notes are on the crystal's structure and ground state.", "The gap in r²SCAN is typically 20 to 30% too narrow, by our tests."], "structure": {"cell": {"a": 7.35, "c": 12.362}, "sites": [["Na", "4a", 0, 0, 0.25], ["Pd", "4d", 0, 0.5, 0], ["P", "4b", 0, 0.5, 0.25], ["S", "16l", 0.1497, 0.6497, 0.1415]], "relaxed_in": "r²SCAN", "starting_structure": "a measured one from the Crystallography Open Database"}, "values": {"mean_charges_e": {"Na": 0.89, "Pd": 0.4, "P": 1.49, "S": -0.69}, "mean_basin_volumes_Å3": {"Na": 10.3, "Pd": 22.1, "P": 10.3, "S": 29.3}}, "ground_state": {"method": "r²SCAN", "program": "our DFT code", "energy_above_hull_meV_per_atom": 0, "magnetic_order": "none"}, "notes_on_the_results": {"notes": ["The basins leave out 4% of the cell, where the density is under 0.001 electrons per bohr³."]}, "run_times": {"this_property": ["Our DFT code, r²SCAN single point with Bader charges (14 atoms, 5×5×5 k-mesh): 16 s on 4 vCPUs (AMD EPYC)."]}}